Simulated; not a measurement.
{"formula": "Sr2Mg6Sn3", "space_group": "P-62m", "property": "Mössbauer parameters", "of": {"nucleus": "119Sn"}, "method": {"name": "r²SCAN", "program": "dft", "known_error": "In our tests its isomer shifts missed 27 measured ones by 0.12 mm/s on average, and its splittings were typically a quarter off, and too large for tin(II)."}, "notes": ["The parameters are for atoms at rest. Velocities are for the γ ray of 23.87 keV. The splitting has the sign of eQVzz, for the excited level's tabulated quadrupole moment Q of −132 mb (Stone, IAEA, INDC(NDS)-0833, 2021).", "The isomer shift is against CaSnO₃ or SnO₂, from the density at the nucleus by a straight line that is fitted to the measured shifts of 27 sites. How well it ranks similar crystals hasn't been tested.", "Spin–orbit coupling is left out, which can move the gradients at and beside Sn. In our tests it moved some heavy elements' by next to nothing, and Bi's in Bi₂Se₃ by over half."], "structure": {"cell": {"a": 8.683, "c": 4.75}, "sites": [["Sr", "2c", "1/3", "2/3", 0], ["Mg", "3f", 0.1978, 0, 0], ["Mg", "3g", 0.7121, 0, 0.5], ["Sn", "3g", 0.3777, 0, 0.5]], "relaxed_in": "r²SCAN", "starting_structure": "a calculated one from the Alexandria database"}, "values": {"sites": {"Sn": {"isomer_shift_mm_per_s": 1.89, "quadrupole_splitting_mm_per_s": 0.55, "Vzz_1e21_V_per_m2": -5.99, "asymmetry": 0.8, "Vzz_axis": "along c"}}}, "ground_state": {"method": "r²SCAN", "program": "dft", "energy_above_hull_meV_per_atom": 51, "magnetic_order": "none"}, "notes_on_the_results": {"notes": ["By Löwdin's projections, Sn's valence shell holds 1.57 s and 4.03 p electrons, of which the p orbital along the axis of Vzz holds 1.38 electrons, and the two across it 1.32 each on average. These counts move charge from anions to cations, so they compare only between sites with like neighbours, and to about 0.03 electron. In our tests an imbalance of under 0.2 electron followed the gradient poorly. In a few test crystals an s electron was worth about +3.6 mm/s of shift, and a p electron −0.4."]}, "run_times": {"this_property": ["r²SCAN single point with electric field gradients (11 atoms, 896 k-points): 15 s on 16 vCPUs (AMD EPYC).", "r²SCAN single point with electric field gradients (11 atoms, 396 k-points): 40 s on 4 vCPUs (Intel Xeon).", "r²SCAN single point (11 atoms, 396 k-points): 58 s on 4 vCPUs (Intel Xeon).", "Together these used 11 vCPU-minutes."]}}